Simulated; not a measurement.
{"formula": "V(PO4)F", "space_group": "P-1", "property": "Bader charges", "method": {"name": "r²SCAN+U (U = 1 eV on V), with Bader's analysis of the density", "program": "our DFT code", "known_error": "In our tests on over 100 crystals, our DFT code's and VASP's mean charges of an element differed by 0.01 e in the median, and by about 0.3 e at most, in perchlorates, where our DFT code's match a calculation with all the electrons."}, "notes": ["Sites are numbered by element in the order of the structure's list, and are given only where an element's atoms differ by 0.05 e or more.", "A Bader charge is not an oxidation state: in a salt it's usually smaller, and in an alloy it also counts how the atoms share the space.", "Our own script averages the atoms' charges, and gives any maximum of the density on a bond between two like atoms of a non-metal or metalloid to those atoms.", "The remaining notes are on the crystal's structure and ground state.", "r²SCAN+U can choose the wrong magnetic order, or give one to a crystal that really has none.", "A U can give moments to a compound with one d electron that really has none, as it does the metal SrVO₃, and VO₂, whose ions really pair."], "caution": "The crystal's structure or ground state is in some doubt; see the notes after the results.", "structure": {"cell": {"a": 4.774, "b": 4.93, "c": 7.575, "alpha": 106.74, "beta": 91.8, "gamma": 113.82}, "sites": [["V", "1a", 0, 0, 0], ["V", "1b", 0, 0, 0.5], ["P", "2i", 0.3925, 0.7442, 0.196], ["O", "2i", 0.2409, 0.0863, 0.7707], ["O", "2i", 0.2524, 0.7943, 0.0315], ["O", "2i", 0.2762, 0.859, 0.3699], ["O", "2i", 0.2997, 0.3865, 0.1469], ["F", "2i", 0.2264, 0.3877, 0.519]], "relaxed_in": "r²SCAN+U (U = 1 eV on V)", "starting_structure": "a calculated one from the Alexandria database"}, "values": {"mean_charges_e": {"V": 2.34, "P": 3.9, "O": -1.42, "F": -0.57}, "charges_of_unlike_sites_e": {"V1": 2.31, "V2": 2.37, "O1": -1.44, "O2": -1.43, "O3": -1.45, "O4": -1.36}, "mean_basin_volumes_Å3": {"V": 7.1, "P": 2.7, "O": 13.4, "F": 13.5}}, "ground_state": {"method": "r²SCAN+U", "program": "our DFT code", "energy_above_hull_meV_per_atom": 86, "magnetic_order": "ferromagnetic", "kind_of_order_is_decided_in_this_method": false}, "notes_on_the_results": {"notes": ["The remaining notes are on the crystal's structure and ground state.", "The crystal lies 86 meV per atom above another structure of this formula, one from the Materials Project in space group C2/c.", "The magnetic order is undecided, since the lowest states are too close to rank with confidence.", "The gap depends on the order: in r²SCAN+U and on the same k-points, another state, with opposed spins and no net moment, has a gap that is 0.19 eV wider."]}, "run_times": {"this_property": ["Our DFT code, r²SCAN+U single point with Bader charges (14 atoms, 288 k-points, spin-polarised): 49 s on 16 vCPUs (Intel Xeon)."]}}